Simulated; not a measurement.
{"formula": "La2Ni4ZnGe3", "space_group": "P-4m2", "property": "electric field gradients and quadrupole couplings", "method": {"name": "r²SCAN", "program": "our DFT code", "known_error": "In our tests on 74 crystals, 83 quadrupole couplings of various elements lay typically 10% from the measured ones, and within 25% four times in five, though small ones can be far off."}, "notes": ["The gradients are for atoms at rest. Vzz is the tensor's principal value of largest size. A coupling is the size of eQVzz/h, for the isotope's tabulated quadrupole moment Q (Stone, IAEA, INDC(NDS)-0833, 2021). A site's number counts its element's sites in the structure's order."], "caution": "Some of these results are doubtful; see the notes after them.", "structure": {"cell": {"a": 4.198, "c": 9.665}, "sites": [["La", "2g", 0, 0.5, 0.2477], ["Ni", "1a", 0, 0, 0], ["Ni", "1b", 0.5, 0.5, 0], ["Ni", "2g", 0, 0.5, 0.6258], ["Zn", "1c", 0.5, 0.5, 0.5], ["Ge", "1d", 0, 0, 0.5], ["Ge", "2g", 0, 0.5, 0.876]], "relaxed_in": "r²SCAN", "starting_structure": "a calculated one from the Alexandria database"}, "values": {"sites": {"La": {"Vzz_1e21_V_per_m2": -4.23, "asymmetry": 0.07, "Vzz_axis": "at right angles to c", "isotope": "139La", "quadrupole_coupling_size_MHz": 21.1, "highest_NQR_line_MHz": 4.51}, "Ni1": {"Vzz_1e21_V_per_m2": 0.12, "asymmetry": 0.0, "isotope": "61Ni", "quadrupole_coupling_size_MHz": 0.475, "highest_NQR_line_MHz": 0.238}, "Ni2": {"Vzz_1e21_V_per_m2": 0.95, "asymmetry": 0.0, "isotope": "61Ni", "quadrupole_coupling_size_MHz": 3.74, "highest_NQR_line_MHz": 1.87}, "Ni3": {"Vzz_1e21_V_per_m2": 4.24, "asymmetry": 0.14, "isotope": "61Ni", "quadrupole_coupling_size_MHz": 16.6, "highest_NQR_line_MHz": 8.33}, "Zn": {"Vzz_1e21_V_per_m2": 3.17, "asymmetry": 0.0, "isotope": "67Zn", "quadrupole_coupling_size_MHz": 9.34, "highest_NQR_line_MHz": 2.8}, "Ge1": {"Vzz_1e21_V_per_m2": -4.75, "asymmetry": 0.0, "isotope": "73Ge", "quadrupole_coupling_size_MHz": 22.5, "highest_NQR_line_MHz": 3.75}, "Ge2": {"Vzz_1e21_V_per_m2": -0.68, "asymmetry": 0.6, "isotope": "73Ge", "quadrupole_coupling_size_MHz": 3.22, "highest_NQR_line_MHz": 0.521}}}, "ground_state": {"method": "r²SCAN", "program": "our DFT code", "energy_above_hull_meV_per_atom": 0, "magnetic_order": "none"}, "notes_on_the_results": {"notes": ["Among the atoms of La, Vzz lies along 2 different directions.", "The gradient at Ni1, Ni2 and Ni3 is less sure than the known error says. In our repeats of gradients over 0.3 × 10²¹ V/m² that passed our other checks, our DFT code's and VASP's sizes differed by over a quarter at 17 of 48 sites of Ni and 12 of 44 of Ir, against 4% of all others.", "At Ni1, Ni2, Ni3, Zn, Ge1 and Ge2, a coarser mesh of k-points may change the gradient by up to a quarter, or by 0.04 × 10²¹ V/m² where it is small."]}, "run_times": {"this_property": ["Our DFT code, r²SCAN single point with electric field gradients, 2 runs (10 atoms): 34 s (1,152 k-points) and 54 s (2,352 k-points) on 16 vCPUs (AMD EPYC)."]}}